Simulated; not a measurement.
{"formula": "MoO3", "space_group": "R3c", "property": "effective masses", "method": {"name": "r²SCAN without spin–orbit coupling or phonons, as the bare bands' conductivity masses, averaged over each edge's carriers at 300 K", "program": "The DFT code and BoltzTraP2 26.3.1", "known_error": "We have no test on bands as narrow as its holes', whose masses depend strongly on the functional, and whose real carriers often hop as small polarons, while in our tests the electrons' masses of 12 semiconductors were 8% off HSE06's."}, "notes": ["A carrier's mass is the harmonic mean over directions.", "The distance to the next band is the least at one k-point, among the states within 0.1 eV of the edge.", "Coordinates of k are in the reciprocal axes of the conventional cell.", "The remaining notes are on the crystal's structure and ground state.", "The gap in r²SCAN is typically 20 to 30% too narrow, by our tests."], "caution": "The crystal's structure or ground state is in some doubt; see the notes after the results.", "values": {"electron_mass_mₑ": 1.6, "electron_masses_by_direction_mₑ": {"in the ab plane": 1.7, "along c": 1.4}, "electron_density_of_states_mass_mₑ": 7.3, "effective_density_of_conduction_states_at_300_K_per_cm3": 4.9e+20, "conduction_bottom_at": "near k = (0.3, 0, 0.27)", "distance_to_the_next_conduction_band_eV": 0.07, "hole_mass_mₑ": 3.2, "hole_masses_by_direction_mₑ": {"in the ab plane": 3.2, "along c": 3.4}, "hole_density_of_states_mass_mₑ": 7.8, "effective_density_of_valence_states_at_300_K_per_cm3": 5.5e+20, "valence_top_at": "Γ", "distance_to_the_next_valence_band_eV": 0.0}, "structure": {"cell": {"a": 5.266, "c": 13.459}, "sites": [["Mo", "6a", 0, 0, 0], ["O", "18b", 0.0002, 0.4286, 0.2747]], "relaxed_in": "r²SCAN", "starting_structure": "a calculated one from the Alexandria database"}, "ground_state": {"method": "r²SCAN", "program": "dft", "energy_above_hull_meV_per_atom": 14, "magnetic_order": "none"}, "notes_on_the_results": {"notes": ["The conduction band comes within 0.02 eV of its bottom at a point near k = (0.32, 0, 0.3) too.", "Two bands meet at the valence top.", "The remaining notes are on the crystal's structure and ground state.", "The crystal's relaxation began in space group Cc with 8 atoms in the primitive cell, and ended within 0.03 Å of the higher symmetry of space group R3c.", "The crystal lies 14 meV per atom above another structure of this formula, one from the Materials Project in space group P2_1/c."]}, "run_times": {"this_property": ["r²SCAN single point with band energies, 2 runs (8 atoms, 100 k-points): 7 s (bands at 1 k-point) and 13 s (bands at 138 k-points) on 4 vCPUs (Intel Xeon).", "r²SCAN single point with band energies, 4 runs (8 atoms, 100 k-points): from 7 s (bands at 265 k-points) to 11 s (bands at 320 k-points) on 16 vCPUs (AMD EPYC), summing to 37 s.", "BoltzTraP2, band interpolation and Boltzmann transport (8 atoms, 5 bands, 658 irreducible k-points): 10 s on 4 vCPUs (AMD EPYC).", "Together these used 12 vCPU-minutes."]}}